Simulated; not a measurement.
{"formula": "Rb3AuGe4", "space_group": "Pmmn", "property": "point defect", "of": {"defect": "P on Ge's site", "site": ["Ge", "4f", 0.5543, 0.25, 0.5576]}, "method": {"name": "HSE06 supercell at one k-point, with the atoms held where r²SCAN left them after a search in PBEsol, and corrected for its size", "program": "VASP 6.6.1, with our DFT code for the band gap and the permittivities, and pydefect 0.10.1 for the correction"}, "notes": ["Charges from +1 to −1 were calculated, in a supercell of 64 atoms whose images lie 13.9 Å apart. There, at one mean-value k-point, away from Γ, VASP relaxed eleven defect structures with PBEsol, and then, with r²SCAN, the best at each charge that the defect held. A relaxation stops, often at its first step in the second functional, once it is predicted to gain under 4 meV more in the first or 8 meV in the second, and that gain is counted. One that runs out of steps may have up to 50 meV left. The size correction (after Kumagai and Oba) uses a static permittivity of 9.1 to 16.0 by axis. Of two sites it is on the one that is lowest at a charge of +1, by 0.03 eV in PBEsol. Its other charges were started only there, and on another site its levels may differ.", "Only the nearest neighbours are listed, so longer bonds may be left out.", "A shallow level's depth isn't the hybrid's own, since the model takes its mass and permittivity from the study in r²SCAN.", "The remaining notes are on the crystal's structure and ground state.", "In an intermetallic compound, boride, carbide or silicide of a transition metal, the gap in r²SCAN can be too wide as well as too narrow."], "caution": "Some of these results are doubtful; see the notes after them.", "structure": {"origin_choice": 2, "cell": {"a": 6.943, "b": 12.505, "c": 6.136}, "sites": [["Rb", "2a", 0.25, 0.25, 0.0705], ["Rb", "4e", 0.25, 0.0149, 0.6661], ["Au", "2b", 0.25, 0.75, 0.8096], ["Ge", "4e", 0.25, 0.6404, 0.1724], ["Ge", "4f", 0.5543, 0.25, 0.5576]], "relaxed_in": "r²SCAN", "starting_structure": "a measured one from the Crystallography Open Database"}, "values": {"host_band_gap_eV": 1.32, "stable_charges": [1, 0], "further_charges_may_be_stable": true, "transition_levels": [{"charges": "+1/0", "above_valence_band_eV": 1.25, "below_conduction_band_eV": 0.06, "kind": "shallow donor"}]}, "ground_state": {"method": "r²SCAN", "program": "our DFT code", "energy_above_hull_meV_per_atom": 0, "magnetic_order": "none"}, "notes_on_the_results": {"notes": ["VASP then ran HSE06 on three of the defect's structures and on the perfect cell, with the atoms held. Those are the states that were stable in r²SCAN or might become so, and the hybrid hasn't tested any other charge. The valence-band top is the perfect cell's highest level, moved by r²SCAN's step from its k-point to the true top, and the gap of 1.3 eV is HSE06's by our DFT code. These values leave out spin–orbit coupling, which narrows the ground state's gap by 0.09 eV.", "As the Fermi level rises through the gap, the defect's charge goes from +1 to 0. (+1/0) is shallow: no deeper state of its electron was found, and a hydrogen-like model with a calculated band mass of 0.59 free-electron masses binds it by roughly 0.062 eV. No negative state was found to be stable in the gap (but no starting structure put a second electron into the first one's distortion).", "Counting from the valence-band top, the study from r²SCAN's energies, in the same gap, has (+1/0) at 1.13 eV. That study's energy at a charge of 0 isn't plain r²SCAN's, whose self-interaction tends to spread a carrier. The trapped electron's energy is taken from its orbital, as calculated in the same structure without that carrier. Not all of that study's levels are settled.", "At a charge of +1, it has 3 Ge at 2.41 to 2.56 Å and 1 Au at 2.53 Å, where Ge had 3 Ge at 2.54 to 2.72 Å and 1 Au at 2.63 Å.", "At a charge of −1 the extra electrons spread widely from each of the search's usual starting structures that settled in PBEsol, whose conduction band lies too low. So four distorted starting structures were relaxed again at a k-point where that band lies 0.08 eV higher. The lowest structure that kept those electrons localised wasn't the best at that charge back at the usual k-point. A DX centre isn't ruled out.", "These further numbers aren't settled. Another state at a charge of 0 isn't counted, since a carrier has a wide orbital, which in so small a cell gains too much by exchange with itself. If it is counted, then by HSE06's own states, at +1 and 0, (+1/0) lies 0.01 eV inside the conduction band. The energy of so spread an electron depends on the cell. At its one k-point, the perfect crystal's lowest empty level lies 0.32 eV above the conduction-band bottom, and the electron gains up to 0.06 eV by exchange with itself."], "on_the_method": {"known_error": "Twenty donors' levels were 0.13 eV from measured ones on average, but the eight deeper than 0.1 eV were 0.3 off and the worst 1.2."}}, "run_times": {"this_property": ["Our DFT code, r²SCAN single point (16 atoms, 18 k-points): 15 s on 4 vCPUs (AMD EPYC).", "Our DFT code, HSE06 single point with band energies (16 atoms, 32 k-points, bands at 5 k-points): 3.3 min on 32 vCPUs (AMD EPYC).", "Our DFT code, r²SCAN single point with band energies (16 atoms, 75 k-points, bands at 4 k-points): 29 s on 4 vCPUs (AMD EPYC).", "Our DFT code, r²SCAN DFPT Γ-point phonons, permittivity and Born charges with their ground state (16 atoms, 48 k-points, 168-point k-mesh for the density and further k-points of its own for the field's response): 4.0 min on 16 vCPUs (AMD EPYC).", "pydefect, finite-size charge corrections, 21 runs: 2 to 3 s each on 4 vCPUs, summing to 46 s.", "Its runs, timed or not, include those on the perfect crystal, and the semilocal search for the defect's structures."]}}